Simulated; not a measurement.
{"formula": "NiCr3(SO4)6", "space_group": "R3", "property": "relaxed structure and formation energy", "method": {"name": "r²SCAN", "program": "dft", "known_error": "On oxides and halides in our tests, it missed measured formation enthalpies by 0.07 eV per atom and volumes by 1% on average. Its competing phases and elements may have used any of our builds. Put on one zero, their energies agreed within 0.13 meV per atom in nine of ten, but about one magnetic run in fifty ended in another state."}, "notes": ["A learned potential took the relaxation's first steps, and DFT finished it. No distortion of lower symmetry was looked for, except any that an order of spins or orbitals brings, so the crystal may be unstable against one.", "The hull is built from a list of measured and predicted phases of these elements, in the same method. Most of those were relaxed by a learned potential and then loosely by DFT, which in a few left the potential's cell as it was.", "In our tests the cohesive energies of 22 transition metals missed by 0.4 eV per atom on average, and a compound carries its elements' errors in proportion.", "The states at the Fermi level are averaged over about 0.1 eV.", "A label such as Cr1 counts that element's sites, in the structure's order.", "Our list of phases has no other structure of this formula, so none was compared.", "The relaxed crystal is itself among the listed phases, one from the Materials Project.", "Without a U, r²SCAN can turn an insulating oxide or halide with moments into a metal.", "r²SCAN can give a metal moments that are too large, or that the real one lacks, and can choose the wrong order."], "values": {"formation_energy_eV_per_atom": -1.608, "energy_above_hull_meV_per_atom": 10, "cohesive_energy_eV_per_atom": 4.58, "band_gap_eV": 0.0, "states_at_fermi_level_per_eV_per_atom": 0.33, "unenhanced_sommerfeld_coefficient_mJ_per_K2_per_mol_of_atoms": 0.78, "density_g_per_cm3": 3.13, "volume_Å3_per_atom": 12.35, "magnetic_order": "ferrimagnetic", "kind_of_order_is_decided_in_this_method": true, "net_moment_μB_per_formula_unit": 6.0, "dimensions_of_bonding": 3, "is_polar": true, "nearest_neighbours_Å": {"S–O": 1.45, "Cr–O": 1.93, "Ni–O": 2.01}, "neighbours": {"Ni": "6 O (3 at 2.01 and 3 at 2.03 Å) [NiO₆ octahedron]", "Cr1, Cr2 and Cr3": "6 O at 1.93 to 1.96 Å [CrO₆ octahedron, angles 85 to 98°]", "S1 and S2": "4 O at 1.45 to 1.49 Å", "O1, O2, O3, O5, O6 and O8": "1 S at 1.47 to 1.49 Å and 1 Cr at 1.93 to 1.96 Å (S–O–Cr 136 to 153°)", "O4 and O7": "1 S at 1.45 to 1.46 Å and 1 Ni at 2.01 to 2.03 Å (S–O–Ni 135 to 140°)"}, "lowest_mixture_of_other_formulas": [{"formula": "Cr2(SO4)3", "space_group": "R-3", "share_of_atoms": 0.75, "formation_energy_eV_per_atom": -1.728}, {"formula": "NiS2O7", "space_group": "P2_1", "share_of_atoms": 0.147, "formation_energy_eV_per_atom": -1.338, "structure_is_from": "our own calculations"}, {"formula": "NiSO4", "space_group": "Cmcm", "share_of_atoms": 0.088, "formation_energy_eV_per_atom": -1.41, "structure_is_from": "the Materials Project"}, {"formula": "O2", "space_group": "C2/m", "share_of_atoms": 0.015, "formation_energy_eV_per_atom": -0.028, "structure_is_from": "the Materials Project"}], "energy_above_that_mixture_meV_per_atom": 10}, "structure": {"cell": {"a": 8.129, "c": 22.02}, "sites": [["Ni", "3a", 0, 0, -0.0003], ["Cr", "3a", 0, 0, 0.2063], ["Cr", "3a", 0, 0, 0.4936], ["Cr", "3a", 0, 0, 0.6994], ["S", "9b", 0.002, 0.7116, 0.0991], ["S", "9b", 0.0491, 0.3776, 0.2673], ["O", "9b", -0.0097, 0.1924, 0.5424], ["O", "9b", 0.0427, 0.8312, 0.4415], ["O", "9b", 0.0856, 0.8592, 0.7497], ["O", "9b", 0.0874, 0.8557, 0.0518], ["O", "9b", 0.1408, 0.6828, 0.824], ["O", "9b", 0.1626, 0.4647, 0.9287], ["O", "9b", 0.1886, 0.4307, 0.6142], ["O", "9b", 0.197, 0.443, 0.3159]], "relaxed_in": "r²SCAN", "before_relaxation": {"source": "a calculated one from the Materials Project", "space_group": "R3", "cell": {"a": 8.295, "c": 22.302}, "sites": [["Ni", "3a", 0, 0, 0], ["Cr", "3a", 0, 0, 0.2059], ["Cr", "3a", 0, 0, 0.4943], ["Cr", "3a", 0, 0, 0.6994], ["S", "9b", 0.0033, 0.7117, 0.0994], ["S", "9b", 0.0464, 0.3772, 0.2673], ["O", "9b", 0.0009, 0.201, 0.5425], ["O", "9b", 0.0376, 0.8301, 0.4395], ["O", "9b", 0.0821, 0.855, 0.7518], ["O", "9b", 0.0842, 0.8523, 0.0516], ["O", "9b", 0.1338, 0.6749, 0.8241], ["O", "9b", 0.1596, 0.4627, 0.9283], ["O", "9b", 0.1873, 0.4338, 0.6141], ["O", "9b", 0.1916, 0.4414, 0.3153]]}}, "notes_on_the_results": {"notes": ["Through its 6 O, Ni shares corners with 6 S. Through its 6 O, each Cr shares corners with 6 S. Through its 4 O, each S shares corners with 1 Ni and 3 Cr.", "The formation energy is relative to ferromagnetic fcc Ni, antiferromagnetic bcc Cr, orthorhombic S₈ and O₂ molecules.", "Any gap is under 0.05 eV. Its Fermi level lies less than 0.1 eV below a gap of about 2.6 eV, with 1 hole between them for every 34 atoms. A functional without exact exchange, or a high symmetry, can spread out a carrier that the real crystal traps."]}, "run_times": {"relaxation_and_ground_state": ["The learned potential PET-OMat, first guess at the structure, which DFT may not use (34 atoms): 13 s on 4 vCPUs (AMD EPYC).", "r²SCAN single point, 46 runs: from 16 s (34 atoms, 4×4×4 k-mesh, spin-polarised, light settings) to 7.8 min (68 atoms, 108 k-points, spin-polarised) on 16 vCPUs, summing to 50 min.", "r²SCAN relaxation, 9 runs (spin-polarised): from 54 s (34 atoms, 100 k-points, 8 steps) to 11 min (68 atoms, 60 k-points, 7 steps) on 16 vCPUs, summing to 38 min.", "r²SCAN single point with band energies, 2 runs (34 atoms, 6×6×6 k-mesh, spin-polarised): 68 s (bands at 92 k-points) and 1.8 min (bands at 18 k-points) on 16 vCPUs.", "Together these used 24 vCPU-hours."]}}